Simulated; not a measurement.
{"formula": "BaAlSiH", "space_group": "P3m1", "property": "surface energy and band edges", "of": {"face": "(1 0 -1 1)", "terminations": ["H, with Al at 1.00 Å beneath it as cut", "Si, with Ba at 0.64 Å beneath it as cut"]}, "method": {"name": "r²SCAN on a slab, with HSE06 for the band edges that are marked so", "program": "dft", "known_error": "We haven't tested such a face's values against measurement."}, "notes": ["The surface stress is rough: in our test on one face of a metal, it went from 0.8 to 1.9 N/m with the mesh and the thickness.", "The cut breaks 7.2 Ba–H (2.59 Å), 7.2 Ba–Si (3.47 Å) and 3.6 Al–Si (2.53 Å) bonds per nm², besides 7.2 Ba–Al (3.48 Å) contacts, for the two new faces together.", "The slab's two sides differ, so its energy and stress are their means, and any pair of numbers is in the order of the terminations.", "The slab is bare and stoichiometric. A learned potential (PET-OMat) chose its cut and starting positions, from which r²SCAN relaxed it, with its middle held. A reconstruction may have been missed."], "caution": "Some of these results are doubtful; see the notes after them.", "values": {"mean_surface_energy_J_per_m2": 1.08, "ionisation_energy_eV": null, "electron_affinity_eV": null, "mean_tensile_surface_stress_averaged_over_directions_N_per_m": 0.5, "outer_atoms_move_out_from_slab_middle_A": [{"H": 0.12}, {"Si": -0.23}]}, "structure": {"cell": {"a": 4.318, "c": 5.257}, "sites": [["Ba", "1a", 0, 0, 0], ["Al", "1b", "1/3", "2/3", 0.4622], ["Si", "1c", "2/3", "1/3", 0.5419], ["H", "1b", "1/3", "2/3", 0.1338]], "relaxed_in": "r²SCAN", "starting_structure": "a calculated one from the Materials Project", "slab": {"atoms": 28, "thickness_A": 21.3, "surface_cell": {"a": 4.32, "b": 6.8, "gamma": 71.5}}}, "ground_state": {"method": "r²SCAN", "program": "dft", "energy_above_hull_meV_per_atom": 0, "magnetic_order": "none"}, "notes_on_the_results": {"notes": ["Those differ slightly, which adds to the error of any difference between the runs, and can by itself fail a check.", "Once relaxed, the slab seems to have an electric field inside, which tilts its levels from one face to the other. So its levels are unreliable, and aren't given as values.", "The slab has no gap, because its faces have states of their own or charge passes between them. Moments or a larger reconstruction could open a gap and lower the energy.", "The remaining notes are on the crystal's structure and ground state.", "At its size, the gap in r²SCAN is typically 20 to 40% too narrow, by our tests, and can be under half the real one."]}, "run_times": {"this_property": ["The learned potential PET-OMat, first guess at the structure, which DFT may not use (4 atoms): 7 s on 4 vCPUs (AMD EPYC).", "The learned potential PET-OMat, screening and relaxations of candidate slabs, 5 runs (at most 128 atoms): from 25 s (1 face) to 2.7 min (13 faces) on 16 vCPUs (AMD EPYC), summing to 4.8 min.", "r²SCAN single point, 19 runs: from 6 s (4 atoms, 120 k-points) to 91 s (4 atoms, 2,288 k-points) on 4 vCPUs (Intel Xeon), summing to 11 min.", "r²SCAN single point, 12 runs: from 12 s (16 atoms, 169 k-points, cell with vacuum) to 1.9 min (56 atoms, 65 k-points, cell with vacuum) on 16 vCPUs (Intel Xeon), summing to 10 min.", "r²SCAN single point, 2 runs (32 atoms, cell with vacuum): 31 s (15 k-points) and 2.5 min (104 k-points) on 16 vCPUs (Intel Xeon).", "r²SCAN relaxation in a fixed cell, 7 runs (cell with vacuum): from 13 s (16 atoms, 16 k-points, 6 steps) to 61 s (40 atoms, 15 k-points, 6 steps) on 16 vCPUs, summing to 4.7 min.", "r²SCAN single point with band energies, 2 runs (cell with vacuum): 25 s (24 atoms, 42 k-points, bands at 33 k-points) and 96 s (40 atoms, 24 k-points, bands at 29 k-points) on 16 vCPUs (Intel Xeon).", "r²SCAN single point with band energies, 2 runs (4 atoms, bands at 1 k-point): 5 s (100 k-points) and 6 s (240 k-points) on 4 vCPUs (Intel Xeon).", "HSE06 single point with band energies (4 atoms, 240 k-points, bands at 4 k-points): 49 s on 16 vCPUs (Intel Xeon).", "HSE06 single point, 3 runs (cell with vacuum): from 35 s (16 atoms, 16 k-points) to 55 s (28 atoms, 12 k-points) on 16 vCPUs (Intel Xeon), summing to 2.2 min.", "Together these used 8.2 vCPU-hours.", "These runs were for 7 cuts of its faces together."]}}